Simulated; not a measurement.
{"formula": "SnS2", "space_group": "R-3m", "property": "self-trapping of a carrier as a small polaron", "of": {"carrier": "electron"}, "method": {"name": "r²SCAN+rVV10 supercell at one k-point, searched from several distortions in PBEsol, with the carrier's self-interaction avoided by taking its energy from an orbital of the distorted, neutral cell and its forces from a run with a twentieth of it", "program": "VASP 6.6.1, with our DFT code for the permittivities", "known_error": "In 34 cases in oxides and halides, of which only three were free holes, it agreed with measurement on whether a carrier traps itself."}, "notes": ["A starting distortion around a single atom was calculated for Sn, and for no other element.", "Only a few of the crystal's bonds and sites were distorted, so a trap elsewhere isn't ruled out.", "The values leave out spin–orbit coupling.", "The remaining notes are on the crystal's structure and ground state.", "The gap in r²SCAN+rVV10 is typically 20 to 30% too narrow, by our tests."], "structure": {"cell": {"a": 3.661, "c": 53.699}, "sites": [["Sn", "3a", 0, 0, 0], ["Sn", "6c", 0, 0, 0.4445], ["S", "6c", 0, 0, 0.1385], ["S", "6c", 0, 0, 0.2494], ["S", "6c", 0, 0, 0.3606]], "relaxed_in": "r²SCAN+rVV10", "starting_structure": "a calculated one from the Materials Cloud three-dimensional crystals database, as copied in the data set Massive Atomic Diversity"}, "values": {"trapping_energy_eV": 0.0}, "ground_state": {"method": "r²SCAN+rVV10", "program": "our DFT code", "energy_above_hull_meV_per_atom": 0, "magnetic_order": "none"}, "notes_on_the_results": {"notes": ["The supercell has 63 atoms, and its images lie 9.7 Å apart. In that cell, at one mean-value k-point, away from Γ, VASP relaxed three starting distortions with PBEsol, in which none bound the electron, and then the likeliest of them with r²SCAN+rVV10. In r²SCAN+rVV10, at that k-point, the undistorted cell's lowest empty orbital is 53% on Sn and 47% on S, counting only what lies within spheres about the atoms, which would miss much of it if it is s-like.", "No self-trapped electron was found. From the likeliest starting structure it spread too far to count as localised in both functionals, even when the forces that it exerts on the atoms were artificially increased. So the trapping energy is given as 0. A large polaron, wider than the cell, isn't ruled out."]}, "run_times": {"this_property": ["Our DFT code, r²SCAN single point, 2 runs (9 atoms): 4 s (49 k-points) and 8 s (200 k-points) on 4 vCPUs (AMD EPYC).", "Our DFT code, r²SCAN single point with band energies, 2 runs (9 atoms, 49 k-points): 6 s (bands at 28 k-points) and 8 s (bands at 39 k-points) on 4 vCPUs (AMD EPYC).", "Our DFT code, r²SCAN DFPT Γ-point phonons, permittivity and Born charges with their ground state (9 atoms, 100 k-points, further k-points of its own for the field's response): 23 s on 16 vCPUs (AMD EPYC).", "pydefect, finite-size charge corrections, 4 runs: 4 to 7 s each on 4 vCPUs, summing to 23 s."]}}